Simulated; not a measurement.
{"formula": "Sr2Pd3In", "space_group": "R-3m", "property": "electric field gradients and quadrupole couplings", "method": {"name": "r²SCAN", "program": "our DFT code", "known_error": "In our tests on 74 crystals, 83 quadrupole couplings of various elements lay typically 10% from the measured ones, and within 25% four times in five, though small ones can be far off."}, "notes": ["The gradients are for atoms at rest. Vzz is the tensor's principal value of largest size. A coupling is the size of eQVzz/h, for the isotope's tabulated quadrupole moment Q (Stone, IAEA, INDC(NDS)-0833, 2021).", "Spin–orbit coupling is left out, which can move the gradients at and beside In. In our tests it moved some heavy elements' by next to nothing, and Bi's in Bi₂Se₃ by over half.", "The gradient at Pd is what is left of large parts that cancel. In our repeats of gradients over 0.3 × 10²¹ V/m² that passed our other checks, our DFT code's and VASP's sizes differed by over a quarter at 3 of 36 sites of Pd and 12 of 55 of Pt."], "caution": "Some of these results are doubtful; see the notes after them.", "values": {"sites": {"Sr": {"Vzz_1e21_V_per_m2": 1.92, "asymmetry": 0.0, "isotope": "87Sr", "quadrupole_coupling_size_MHz": 14.2, "highest_NQR_line_MHz": 2.36}, "Pd": {"Vzz_1e21_V_per_m2": -9.02, "asymmetry": 0.38, "isotope": "105Pd", "quadrupole_coupling_size_MHz": 144, "highest_NQR_line_MHz": 42.1}, "In": {"Vzz_1e21_V_per_m2": -7.68, "asymmetry": 0.0, "Vzz_axis": "along c", "isotope": "115In", "quadrupole_coupling_size_MHz": 143, "highest_NQR_line_MHz": 23.9}}}, "structure": {"cell": {"a": 5.89, "c": 13.134}, "sites": [["Sr", "6c", 0, 0, 0.3727], ["Pd", "9d", 0.5, 0, 0.5], ["In", "3a", 0, 0, 0]], "relaxed_in": "r²SCAN", "starting_structure": "a calculated one from the Alexandria database"}, "ground_state": {"method": "r²SCAN", "program": "our DFT code", "energy_above_hull_meV_per_atom": 20, "magnetic_order": "none"}, "notes_on_the_results": {"notes": ["By Löwdin's projections, In's p orbital along the axis of Vzz holds 0.84 electrons, and the two across it 0.78 each on average. These counts move charge from anions to cations, so they compare only between sites with like neighbours, and to about 0.03 electron. In our tests an imbalance of under 0.2 electron followed the gradient poorly.", "At Sr and Pd, a coarser mesh of k-points may change the gradient by up to a quarter, or by 0.04 × 10²¹ V/m² where it is small."]}, "run_times": {"this_property": ["Our DFT code, r²SCAN single point with electric field gradients (6 atoms, 15×15×15 k-mesh): 12 s on 16 vCPUs (AMD EPYC).", "Our DFT code, r²SCAN single point with electric field gradients (6 atoms, 12×12×12 k-mesh): 18 s on 4 vCPUs (AMD EPYC).", "Our DFT code, r²SCAN single point (6 atoms, 9×9×9 k-mesh): 19 s on 4 vCPUs (AMD EPYC).", "Together these used 5.7 vCPU-minutes."]}}